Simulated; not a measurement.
{"formula": "Al11O15N", "space_group": "P1", "property": "point defect", "of": {"defect": "interstitial N"}, "method": {"name": "r²SCAN supercell at one k-point, searched from several starting structures in PBEsol, corrected for its size, and set against HSE06's band edges", "program": "VASP 6.6.1, with our DFT code for the band edges and the permittivity, and pydefect 0.10.1 for the correction"}, "notes": ["Charges from +3 to −3 were calculated, in a supercell of 108 atoms whose images lie 11.1 Å apart. There, at one mean-value k-point, away from Γ, VASP relaxed 35 defect structures with PBEsol, and then, with r²SCAN, the best at each charge that the defect held. A relaxation stops, often at its first step in the second functional, once it is predicted to gain under 4 meV more in the first or 8 meV in the second, and that gain is counted. One that runs out of steps may have up to 50 meV left. The size correction (after Kumagai and Oba) uses a static permittivity of 8.5 to 9.1 by axis.", "But for a few atoms, the crystal's cell is nearly 2 copies of a smaller one. The smaller cell's bands and phonon branches are folded into this one's zone, so a gap may be direct, or a state or mode lie at Γ, only by that folding.", "The remaining notes are on the crystal's structure and ground state.", "The gap in r²SCAN is typically 20 to 30% too narrow, by our tests."], "caution": "Some of these results are doubtful; see the notes after them.", "structure": {"cell": {"a": 5.58, "b": 5.642, "c": 7.872, "alpha": 89.85, "beta": 88.84, "gamma": 89.77}, "sites": [["Al", "1a", 0, 0, 0], ["Al", "1a", 0.0009, 0.4875, 0.0002], ["Al", "1a", 0.0145, 0.2455, 0.6168], ["Al", "1a", 0.0311, 0.7396, 0.3555], ["Al", "1a", 0.2668, 0.2421, 0.2382], ["Al", "1a", 0.2721, 0.7498, 0.7372], ["Al", "1a", 0.5007, 0.745, 0.1191], ["Al", "1a", 0.5196, 0.236, 0.8568], ["Al", "1a", 0.5343, 0.002, 0.4844], ["Al", "1a", 0.5328, 0.4884, 0.4743], ["Al", "1a", 0.7596, 0.7499, 0.738], ["O", "1a", 0.0163, 0.9745, 0.7453], ["O", "1a", 0.0171, 0.5157, 0.7461], ["O", "1a", 0.035, 0.4869, 0.2278], ["O", "1a", 0.0365, 0.9951, 0.2283], ["O", "1a", 0.242, 0.7405, 0.978], ["O", "1a", 0.2484, 0.2436, 0.9927], ["O", "1a", 0.2812, 0.2465, 0.4818], ["O", "1a", 0.283, 0.7342, 0.4968], ["O", "1a", 0.497, 0.4889, 0.245], ["O", "1a", 0.4975, 0.9958, 0.2508], ["O", "1a", 0.5161, 0.5079, 0.7297], ["O", "1a", 0.7531, 0.2488, 0.4987], ["O", "1a", 0.7619, 0.7383, 0.4896], ["O", "1a", 0.7754, 0.7425, 0.9853], ["O", "1a", 0.7877, 0.2458, 0.972], ["N", "1a", 0.5149, 0.9737, 0.727]], "relaxed_in": "r²SCAN", "starting_structure": "a calculated one from the Materials Project"}, "values": {"host_band_gap_eV": 5.96, "stable_charges": [3, 2, 1, 0, -1, -3], "further_charges_may_be_stable": true, "transition_levels": [{"charges": "+3/+2", "above_valence_band_eV": 0.64, "below_conduction_band_eV": 5.31}, {"charges": "+2/+1", "above_valence_band_eV": 1.79, "below_conduction_band_eV": 4.16}, {"charges": "+1/0", "above_valence_band_eV": 2.66, "below_conduction_band_eV": 3.3}, {"charges": "0/-1", "above_valence_band_eV": 3.48, "below_conduction_band_eV": 2.47}, {"charges": "-1/-3", "above_valence_band_eV": 4.86, "below_conduction_band_eV": 1.09}], "formation_energy_with_fermi_level_at_valence_band_top_eV": {"+3": 1.12, "+2": 1.76, "+1": 3.55, "0": 6.21, "-1": 9.69, "-2": 14.82, "-3": 19.41}, "formation_energy_with_fermi_level_in_mid_gap_eV": 6.21, "growth_for_these_energies": {"favours_the_defect": "most", "chemical_potentials_from_elements_at_0_K_eV": {"N": -1.03}, "in_equilibrium_with": ["the phases into which the crystal would decompose, in its place", "N₂ gas at 1000 K and 1 bar"]}, "opposite_growth": {"chemical_potentials_from_elements_at_0_K_eV": {"N": -3.26}, "in_equilibrium_with": ["the phases into which the crystal would decompose, in its place", "elemental Al", "solid AlN from the Materials Project"], "adds_to_formation_energy_eV": 2.23}, "unpaired_electrons": {"+3": 0, "+2": 1, "+1": 2, "0": 1, "-1": 0, "-3": 0}, "capture_of_a_carrier": {"charge_before": 1, "captures": "electron", "zero_phonon_line_eV": 3.3, "relaxation_energy_eV": 2.27, "mean_phonon_energy_meV": null, "huang_rhys_factor": null, "classical_barrier_to_nonradiative_capture_eV": null, "emission_peak_if_radiative_eV": null, "emission_width_at_300_K_eV": null}}, "ground_state": {"method": "r²SCAN", "program": "our DFT code", "energy_above_hull_meV_per_atom": 53, "magnetic_order": "none"}, "notes_on_the_results": {"notes": ["Aligned by the mean electrostatic potential, HSE06's valence-band top lies 0.82 eV below r²SCAN's, and its conduction-band bottom 0.07 eV above r²SCAN's, whose gap is 5.06 eV with the supercell's settings. Unless it is said below, a deep level stays put while those edges move, so its depth changes by that edge's shift.", "The level (−1/−3) takes more than one electron at once (negative U), and there the charge −2 lies 0.26 eV higher.", "At a charge of −3, it has 4 Al at 1.82 to 1.89 Å, and one O atom has moved 1.2 Å away from it. At a charge of −1, it has 1 O at 1.51 Å and 2 Al at 1.81 to 1.84 Å, and one O atom has moved 0.8 Å away from it. At a charge of 0, with one unpaired electron and 62% of the atoms' spin on one N, it has 1 O at 1.37 Å, and one O atom has moved 0.8 Å away from it. At a charge of +1, with two unpaired electrons and 61% of the atoms' spin on one N, it has 1 N at 1.23 Å, and one Al atom has moved 0.9 Å away from it. At a charge of +2, with one unpaired electron and 82% of the atoms' spin on two N, it has 1 N at 1.18 Å, and one Al atom has moved 1.1 Å away from it.", "These energies put the crystal 53 meV per atom above its competing phases of other formulas, so it is taken as level with them, which narrows the chemical potentials' range or fixes them. From its element at 0 K, whatever else that would form, it costs 1.03 eV less.", "At a charge of +1 the defect can capture an electron from the conduction-band bottom, which frees 3.30 eV. The atoms then rearrange, by 20.3 amu^½ Å in mass-weighted distance, and give 2.27 eV to phonons, so the emission peaks at 1.03 eV. Of that relaxation, 0.43 eV is the correction for the cell's size, mostly for the ions' polarisation beyond it. The motion and its forces are only those within the cell. An atom moves by 1.5 Å or more, so that distance is too long if a like site lies nearer. By the forces that set off that motion, the phonons' mean energy is 93 meV, and so the Huang–Rhys factor is 25. That makes the band 1.08 eV wide at half its height in the cold, and 1.11 eV at 300 K. The two states' parabolas cross 0.12 eV up, which is the classical barrier to capture without light. Any error in HSE06's gap passes into these energies. One pair of parabolas doesn't describe so long a move, so the phonons' energy, the Huang–Rhys factor and the barrier can't be trusted. By these energies so much of what the capture frees goes to phonons that it would hardly give light, so its peak and width are only for information. In our tests in GaN, this method's emission peaks were 0.15 to 0.9 eV too low.", "The search stops at a charge of +3, though the defect has more electrons to lose. So a level may be missing, and the formation energy too high where the Fermi level is low.", "N₂ and O₂ are taken as no richer than at 1000 K and 1 bar, and all else is at 0 K. No growth is in equilibrium with so unstable a crystal. Its own atoms' chemical potentials are on average 0.05 eV higher than those that are used, and one element's may be many times that, which would shift the formation energies, but not the levels.", "The size correction reaches 2.2 eV, so the energy at a charge of +3 and −3 is less sure. The level (+3/+2) lies inside r²SCAN's own valence band, and would leave the gap if it moved with that edge to HSE06's. By this method, the last hole at a charge of +3 is bound hardly more deeply, if at all, than one that traps itself in the perfect crystal, which gains 1.19 eV with its self-interaction avoided. So it may belong or pass to the host, and that charge may not be stable. Its structure at a charge of +3 isn't described here, and may differ by bonds that are broken or made. Each charge's spin was chosen at a k-point that splits degenerate levels, and in PBEsol unless another came close there, so a higher one may be the true one. Only its likeliest places were calculated, so a lower one may have been missed. Only the nearest neighbours are listed, so longer bonds may be left out. HSE06 often makes so wide a gap too narrow, by a few tenths of an eV or, in the widest, by over 2 eV, so levels may lie further from one edge or both than is given, and one just inside the true gap may be missed. The edges' error also passes into the formation energies of charged states, and of those with a shallow or localised carrier."], "on_the_method": {"known_error": "This sort of defect wasn't checked systematically, but donors' levels deeper than 0.1 eV were 0.4 eV from measured ones on average, and anion vacancies' 0.6 eV; formation energies were 0.5 eV off for Schottky and Frenkel pairs, nearly all in halides, and a like calculation of neutral oxygen vacancies was 0.8 eV off."}}, "run_times": {"this_property": ["Our DFT code, r²SCAN single point (27 atoms, 36 k-points): 31 s on 4 vCPUs (Intel Xeon Platinum 8375C).", "Our DFT code, HSE06 single point with band energies (27 atoms, 24 k-points, bands at 1 k-point): 1.7 min on 16 vCPUs (AMD EPYC).", "Our DFT code, r²SCAN single point with band energies (27 atoms, 72 k-points, bands at 4 k-points): 13 s on 16 vCPUs (AMD EPYC).", "Our DFT code, r²SCAN DFPT Γ-point phonons, permittivity and Born charges with their ground state (27 atoms, 36 k-points, further k-points of its own for the field's response): 62 s on 16 vCPUs (AMD EPYC).", "pydefect, finite-size charge corrections, 41 runs: 2 to 3 s each on 4 vCPUs, summing to 85 s.", "Its runs, timed or not, include those on the perfect crystal, and any on an element, but not those behind its hull of competing phases."]}}